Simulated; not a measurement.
{"reaction": "GaF3(AsH3) → GaF3 + AsH3", "what": "Loss of AsH3 from (arsine)trifluorogallium as a neutral molecule, in the gas", "ligands": {"AsH3": "arsine"}, "about": "Each species is calculated as one uncharged molecule in vacuum, in its lowest form found, whatever its form in a real solid, liquid or vapour. Molecules are chosen to fill series, and some have never been made.", "series": ["Loss of AsH3 from MF3(AsH3) as a neutral molecule, in the gas", "Loss of L from GaF3L as a neutral molecule, in the gas", "Loss of AsH3 from Ga(AsH3)Z3 as a neutral molecule, in the gas"], "method": {"program": "The DFT code, in Gaussian basis sets, with all electrons and scalar relativity (X2C).", "structures": "Shapes, conformers and spins were searched with the learned potential OrbMol-v2. The lowest few of each spin were then relaxed in PBE0-D3(BJ), which also gave the harmonic vibrations. That used x2c-TZVPPall on C and H, and the energies' basis on other atoms.", "energies": "Single points on those structures, each with a search for lower electronic states, in x2c-TZVPPall (quadruple zeta from K on) with added diffuse functions, and with no counterpoise correction. Open shells are unrestricted, and so is a singlet where that lowers it. Each species has the spin that is lowest in ωB97M-V, which is the main method. ωB97M(2) is a double hybrid.", "CCSD(T)": "On restricted Hartree–Fock orbitals, in x2c-TZVPPall, plus MP2's change on going to x2c-QZVPPall with added diffuse functions. Hf to Hg instead have cc-pwCVTZ-PP and cc-pwCVQZ-PP, with core potentials. The valence is correlated, with any shells just under it, and the rest is frozen. It isn't extrapolated to a complete basis.", "thermal_terms": "An ideal gas at 1 bar, of rigid rotors with PBE0-D3(BJ)'s unscaled harmonic vibrations. The entropy of modes under about 100 cm⁻¹ is damped by Grimme's formula. Only one conformer counts, so entropies and free energies of floppy molecules are rough. All the methods share these terms, and the spin–orbit shift.", "charges_and_bond_orders": "Intrinsic charges and spin populations come from the DFT code's own form of intrinsic atomic orbitals, and bond orders are Wiberg–Mayer indices in similar orbitals.", "spin_orbit_coupling": "Only degenerate radicals' first-order lowering is counted, from their PBE0 orbitals, or for a free atom from the DFT code's built-in PBE atom."}, "check_against_measurements": "On 25 measured binding enthalpies of neutral ligands (mostly CO on transition metals, and amines and ethers on group 13), ωB97M-V is off by a mean of 13 kJ/mol (12%), and misses the marks that were set beforehand. Its changes between like molecules are 52% off, and 23 of the 27 clear ones have the right sign. The other methods' mean errors are PBE0-D3(BJ) 14% (a miss), r²SCAN-D4 17% (a miss), ωB97M(2) 27% (a miss), CCSD(T) 9.9% on 18. CCSD(T)'s leaves out 2 cases with a free Cu atom or opposed spins, withheld by a rule made after this check showed that such values can be far off.", "check_of_the_search": "Of 139 random reactions that were searched again, with 2.5 times the effort and other random starts, 0 of 263 species and 2 of 32 saddles came out over 4 kJ/mol lower. The largest fall in a barrier was 41 kJ/mol (13%). The reaction enthalpies moved by a mean of 0.1 kJ/mol (0.04%). That leaves out 1 whose repeat hadn't ended.", "products_less_reactants": {"enthalpy_at_298_K_kJ_per_mol": {"ωB97M-V": 67.3, "PBE0-D3(BJ)": 72.4, "r²SCAN-D4": 73.1, "ωB97M(2)": 70.3, "CCSD(T)": 68.6}, "agreement": "The 5 values agree on its sign. They span 6 kJ/mol, or 9% of ωB97M-V's.", "its_parts_kJ_per_mol": {"ωB97M-V electronic energy": 74.3, "spin–orbit shift": 0.0, "PBE0-D3(BJ) zero-point energy": -6.8, "heating to 298 K": -0.2}, "PBE0-D3(BJ)_entropy_at_298_K_J_per_mol_K": 131, "ωB97M-V_Gibbs_energy_at_1_bar_kJ_per_mol": {"298 K": 28, "500 K": 0, "700 K": -28}, "D3(BJ)_dispersion's_part_of_PBE0's_value_kJ_per_mol": 6.7}, "the_broken_bond_in_PBE0-D3(BJ)": {"ligand": "AsH3", "distances_Å": {"Ga–As": 2.57}, "bond_order": 0.52, "relaxed_force_constant_N_per_m": 64, "ligand's_intrinsic_charge_e": 0.36, "ligand's_Bader_charge_e": 0.22, "electronic_energy_to_part_the_unrelaxed_fragments_kJ_per_mol": 111, "their_relaxation_afterwards_kJ_per_mol": {"the rest": -22, "the ligand": -10}}, "ceilings_on_the_rate": {"method": "A rough ceiling, as no path was searched: the equilibrium constant, times the rate at which the two products would rejoin if every collision of hard spheres 5 Å across did so, and at most kT/h. A barrier to rejoining, a change of spin or the need to line up makes the real rate lower, perhaps by powers of ten. It's the forward rate alone, in the high-pressure limit, so a small molecule at a reactor's pressure can be far slower, and a surface far faster. The rates aren't checked against measurements, and an error of 10 kJ/mol changes one 8-fold at 300 °C. The methods share their entropies, whose error can be tenfold too, and isn't in the spread.", "200 °C": {"log10_of_the_rate_per_s": {"ωB97M-V": 9.3, "PBE0-D3(BJ)": 8.8, "r²SCAN-D4": 8.7, "ωB97M(2)": 9.0, "CCSD(T)": 9.2}, "spread_across_methods_in_powers_of_ten": 0.6, "in_ωB97M-V": {"set_by": "the products' parting", "ΔH_kJ_per_mol": 65, "log10_of_the_prefactor_of_exp(−ΔH/RT)_per_s": 16.5}}, "300 °C": {"log10_of_the_rate_per_s": {"ωB97M-V": 10.6, "PBE0-D3(BJ)": 10.2, "r²SCAN-D4": 10.1, "ωB97M(2)": 10.3, "CCSD(T)": 10.5}, "spread_across_methods_in_powers_of_ten": 0.5, "in_ωB97M-V": {"set_by": "the products' parting", "ΔH_kJ_per_mol": 63, "log10_of_the_prefactor_of_exp(−ΔH/RT)_per_s": 16.4}}, "400 °C": {"log10_of_the_rate_per_s": {"ωB97M-V": 11.5, "PBE0-D3(BJ)": 11.1, "r²SCAN-D4": 11.1, "ωB97M(2)": 11.3, "CCSD(T)": 11.4}, "spread_across_methods_in_powers_of_ten": 0.4, "in_ωB97M-V": {"set_by": "the products' parting", "ΔH_kJ_per_mol": 61, "log10_of_the_prefactor_of_exp(−ΔH/RT)_per_s": 16.3}}}, "species": [{"species": "GaF3(AsH3)", "name": "(arsine)trifluorogallium", "formula": "H3AsF3Ga", "spin": "singlet", "starts_relaxed": {"by the learned potential": 32, "by DFT, until clearly higher": 4}, "in_PBE0-D3(BJ)": {"bonds_to_the_centre": [{"ligand": "F", "count": 3, "distances_Å": {"Ga–F": 1.744}, "bond_order": 0.66, "relaxed_force_constant_N_per_m": 395, "ligand's_intrinsic_charge_e": -0.57}, {"ligand": "AsH3", "count": 1, "distances_Å": {"Ga–As": 2.57}, "bond_order": 0.52, "relaxed_force_constant_N_per_m": 64, "ligand's_intrinsic_charge_e": 0.36}], "angles_degrees": {"As–Ga–F": [100], "F–Ga–F": [117]}, "centre's_charge_e": {"intrinsic": 1.36, "Bader": 1.98}, "dipole_moment_D": 6.01, "highest_filled_level_eV": -9.69, "orbital_gap_eV": 8.21, "zero_point_energy_kJ_per_mol": 80.6, "entropy_at_298_K_J_per_mol_K": 385, "strongest_harmonic_infrared_bands_[cm⁻¹,km/mol]": [[180, 36], [210, 139], [635, 43], [703, 206], [891, 53]], "atoms_Å": "Ga 0.000 0.000 0.000; F 1.129 -0.738 -1.105; F -1.416 0.750 -0.688; F -0.171 -0.732 1.573; As 1.337 2.099 0.641; H 1.708 3.063 -0.443; H 2.681 1.915 1.274; H 0.734 3.054 1.623"}}, {"species": "GaF3", "name": "gallium trifluoride", "formula": "F3Ga", "spin": "singlet", "starts_relaxed": {"by the learned potential": 16, "by DFT, until clearly higher": 3}, "in_PBE0-D3(BJ)": {"bonds_to_the_centre": [{"ligand": "F", "count": 3, "distances_Å": {"Ga–F": 1.715}, "bond_order": 0.74, "relaxed_force_constant_N_per_m": 473, "ligand's_intrinsic_charge_e": -0.54}], "angles_degrees": {"F–Ga–F": [120]}, "centre's_charge_e": {"intrinsic": 1.61, "Bader": 2.08}, "dipole_moment_D": 0.01, "highest_filled_level_eV": -11.87, "orbital_gap_eV": 9.35, "zero_point_energy_kJ_per_mol": 16.5, "entropy_at_298_K_J_per_mol_K": 292, "strongest_harmonic_infrared_bands_[cm⁻¹,km/mol]": [[185, 59], [200, 58], [757, 224]], "atoms_Å": "Ga 0.000 0.000 0.000; F 0.340 1.024 -1.333; F 1.216 -0.320 1.166; F -1.557 -0.701 0.165"}}, {"species": "AsH3", "name": "arsine", "formula": "H3As", "smiles": "[AsH3]", "spin": "singlet"}], "run_times": ["search over shapes, conformers and spins, with the learned potential OrbMol-v2, 3 runs (4 to 8 atoms): 18 to 39 s each on 4 vCPUs (AMD EPYC).", "PBE0-D3(BJ) relaxations and vibrations, in the DFT code, 3 runs (4 to 8 atoms): 25 to 525 s each on 4 vCPUs (AMD EPYC).", "single points in four functionals, with PBE0's charges and bond orders, in the DFT code, 3 runs (4 to 8 atoms): 11 to 83 s each on 4 vCPUs (AMD EPYC).", "CCSD(T) in a triple-zeta basis, and MP2 in a quadruple-zeta one, in the DFT code (8 atoms): 38 s on 16 vCPUs (AMD EPYC).", "CCSD(T) in a triple-zeta basis, and MP2 in a quadruple-zeta one, in the DFT code (4 atoms): 7 s on 8 vCPUs (AMD EPYC).", "CCSD(T) in a triple-zeta basis, and MP2 in a quadruple-zeta one, in the DFT code (4 atoms): 5 s on 4 vCPUs (AMD EPYC).", "PBE0-D3(BJ) single points of the two unrelaxed fragments, in the DFT code (4 atoms): 8 s on 4 vCPUs (AMD EPYC)."]}